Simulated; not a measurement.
{"subject": "A step of wet etching: the Si–Si bond of SiH(SiH₃)₂–SiH₃, attacked in water by NH₂O⁻, with 3 further water molecules", "context": "The cluster is a free molecule that stands for one site of silicon, with no lattice to hold it. The etchant is met in alkalis with hydroxylamine. Clusters and etchants are crossed systematically, so this needn't be a workable etch, and one step's rate isn't a film's etch rate.", "cluster_smiles": "[SiH3][SiH:1]([SiH3])[SiH3:2]", "etchant_smiles": "[O-:3]N", "numbered_atoms": "1 is the centre, 2 leaves it, and 3 or an atom like it attacks. Protons on N, O, S and halogens are free to move, so the names are of the starting forms.", "total_charge": -1, "method": {"search": "A learned potential (OrbMol-v2), with a correction for the solvent that we fitted to DFT, searched at random for the complexes, intermediates and saddles, with protons passing directly or by way of the other molecules. It kept only paths on which the named etchant breaks the named bond, though a water may bind the centre too, and which leave the cluster's other bonds whole. So an attack by another of the molecules, on another bond or on a capping group may be faster. Most of that search ran on a quicker network that we taught to copy the potential, which then refined the lowest. All structures are closed shells, so no path by way of radicals, or of the solid's own electrons and holes, was searched.", "structures_and_vibrations": "B3LYP-D4 in PySCF, in a C-PCM continuum of water with SMD's radii (but at least 2 Å for metals), then converged the lowest candidates, followed each saddle downhill to both its ends by relaxations in short steps, and gave the vibrations, by differences of its forces. Its basis is def2-SVP on H to F, and def2-TZVP on heavier atoms without the main groups' f functions, with diffuse functions on N, chalcogens and halogens. Every structure, vibration and energy here is from DFT or beyond. ", "energies": "Final energies are single points by PySCF, in the def2-TZVPD basis with density fitting, in SMD's continuum of water at 25 °C, with SMD18's radii for Br and I and at least 2 Å for each metal. Elements past Kr have def2's scalar-relativistic core potentials, and there is no other relativity, no spin–orbit coupling and no counterpoise correction. The second continuum is C-PCM, with 1.2 times the van der Waals radii (1.32 Å for H, and at least 2.4 Å for metals) and no surface tensions. The values in a vacuum are on the same structures. There most ions with two or more negative charges don't bind their last electrons, which only the basis holds in. CCSD(T) is a composite estimate of its basis limit in a vacuum, with ωB97M-V's solvation energy added: Hartree–Fock in quadruple zeta, MP2's correlation extrapolated from triple and quadruple zeta (both by PySCF), and Psi4's DLPNO-CCSD(T) less its local MP2 in triple zeta, with its normal cut-offs, but for a tight one on pairs and looser ones on triples. The bases are jun-cc-pV(n+d)Z for H, B to F and Al to Cl, cc-pwCVnZ for the d block, and aug-cc-pwCVnZ less its highest diffuse shell for the heavier p block, with core potentials from Cu on. The d block's outer cores and the heavier p block's d shells are correlated, and other cores are frozen. On 14 small reactions of ours, the local approximation was 0.014 eV (0.6% of their mean size) from canonical CCSD(T) on average, and at most 0.04 eV (3%), and bound every complex a little too weakly.", "charges_and_bond_orders": "Charges, Wiberg's bond orders (both in intrinsic atomic orbitals) and frontier levels are ωB97M-V's in SMD. Atoms are numbered by their lines in that point's own structure, and angles are in degrees.", "free_energies": "A free energy adds to each method's energy the zero-point and thermal terms of a rigid rotor and harmonic oscillator, with Grimme's free-rotor entropy for soft modes, at 1 mol/L. Each state is the lowest arrangement that was found for it, with no symmetry number or entropy of conformers, so values are for one bond. Changes of conformer and of hydrogen bonds, the moves of protons away from an intermediate's centre or within the reactants' and products' complexes, and a metal's uptake of water are all taken to be fast.", "barriers_and_rates": "The barrier is the largest rise in free energy along the path, from the separate reactants, their complex, or any intermediate that is reached before that rise's top. B3LYP-D4, with estimated thermal terms, judges which minima off the path are so reached. But where such a minimum seemed deep enough to raise the barrier, and its way in lay within about 30 kJ/mol of that top, ωB97M-V at 25 °C settles it for all methods. Every method's barrier is along the path that is lowest by ωB97M-V, which needn't be its own lowest. Rates are Eyring's, with no tunnelling or recrossing. The continuum is that of pure water at 25 °C at every temperature, which is a rough stand-in for a hot or concentrated bath, and its own entropy is counted in the energy. Bringing molecules together costs a gas's entropy here, so a barrier from the separate reactants probably grows too fast with temperature, by roughly 15 kJ/mol in 100 K, and these rates give no reliable activation energy."}, "known_errors": "These calculations missed their check against measurements, in every method. On 31 measured rates of molecules in water, ωB97M-V's barriers are 13 kJ/mol (17%) off on average, which is over a hundredfold in rate. It orders 49 of 53 clearly different pairs of molecules' rates rightly, but its differences are about as far off as the measured ones are large. Against 19 etch rates of Si, Ge and their compounds, each taken as one site's barrier, it's 27 kJ/mol (30%) off, and orders only 16 of 21 clear pairs rightly, so it doesn't predict selectivities. Its 22 activation energies are 30 kJ/mol (51%) too low on average. No molecule tested an oxidation, fluoride's attack on Si, or any bond of Si or Ge but Si–O, and nothing tested HfO₂, ZrO₂, a low-k film or any III–V compound but AlN. For Si–Si and Si–H bonds, ωB97M-V's barriers are 4 kJ/mol (5%) off on average against five etch rates of silicon, in baths with no oxidant. In our own tests, three new searches in place of the one, with an earlier and less thorough way of following them up, moved 102 barriers by 4 kJ/mol (6%) on average, 13 of them by over 10, and by at most 26. Converging and vibrating the structures again in a triple-zeta basis on every atom moved 21 smaller cases' barriers by 1.2 kJ/mol (1.4%) on average, and by at most 4. The forces leave out the grid's response. Adding it, on a finer grid, moved 34 structures' free energies by 0.3 kJ/mol on average (0.4% of a typical barrier), and by at most 3.", "separate_reactants": {"about": "The zero of every level is the cluster alone at 1 mol/L, and the etchant together with its waters at 1 mol/L, each in the continuum. The etchant's waters are arranged as in a further search, for forms with fewer hydrogen bonds, whose softer vibrations lower the free energy. ", "cluster": {"centre": "Si2", "centre's_charge": -0.0, "centre's_neighbours": [{"atoms": "Si2–Si4", "group": "SiH₃, which leaves", "length_ang": 2.346, "bond_order": 1.0, "charge": 0.41}, {"atoms": "Si2–Si1", "group": "SiH₃", "length_ang": 2.346, "bond_order": 1.0, "charge": 0.41, "angle_from_the_leaving_atom": 110}, {"atoms": "Si2–Si3", "group": "SiH₃", "length_ang": 2.346, "bond_order": 1.0, "charge": 0.41, "angle_from_the_leaving_atom": 110}, {"atoms": "Si2–H8", "group": "H", "length_ang": 1.491, "bond_order": 0.96, "charge": -0.09, "angle_from_the_leaving_atom": 109}], "highest_filled_eV": -9.767, "lowest_empty_eV": 1.078}, "etchant_with_its_waters": {"molecules": "H₂NO⁻ + 3 H₂O", "highest_filled_eV": -8.154, "imaginary_modes_counted_as_real_per_cm": ["20i"]}}, "mechanism": "associative: the centre takes a new group, and the bond breaks afterwards", "lowest_path_found": [{"point": "the reactants' complex", "molecules": "Si₄H₁₀ + H₂NO⁻ + 3 H₂O", "free_energy_at_25_C_kJ_per_mol": {"ωB97M-V": 31.8, "PBE0-D3(BJ)": 36.3, "r²SCAN-D4": 32.1, "LC-ωPBE-D3(BJ)": 36.8, "CCSD(T)": 39.0, "ωB97M-V in C-PCM": 38.1}, "energy_without_thermal_terms_by_ωB97M-V_kJ_per_mol": -40.0, "centre": "Si2", "centre's_charge": 0.02, "centre's_neighbours": [{"atoms": "Si2–Si4", "group": "SiH₃, which leaves", "length_ang": 2.338, "bond_order": 1.0, "charge": 0.42}, {"atoms": "Si2–Si1", "group": "SiH₃", "length_ang": 2.346, "bond_order": 1.0, "charge": 0.41, "angle_from_the_leaving_atom": 112}, {"atoms": "Si2–Si3", "group": "SiH₃", "length_ang": 2.335, "bond_order": 1.0, "charge": 0.43, "angle_from_the_leaving_atom": 112}, {"atoms": "Si2–H13", "group": "H", "length_ang": 1.5, "bond_order": 0.93, "charge": -0.13, "angle_from_the_leaving_atom": 107}]}, {"point": "saddle 1", "what": "Between the two ends of its descents, Si2–O5 forms.", "unstable_mode_per_cm": "67i", "that_mode_mostly_changes": ["Si2–O5"], "free_energy_at_25_C_kJ_per_mol": {"ωB97M-V": 35.7, "PBE0-D3(BJ)": 39.8, "r²SCAN-D4": 35.7, "LC-ωPBE-D3(BJ)": 43.0, "CCSD(T)": 43.3, "ωB97M-V in C-PCM": 37.9}, "energy_without_thermal_terms_by_ωB97M-V_kJ_per_mol": -34.8, "centre": "Si2", "centre's_charge": 0.14, "centre's_neighbours": [{"atoms": "Si2–Si4", "group": "SiH₃, which leaves", "length_ang": 2.387, "bond_order": 0.91, "charge": 0.29}, {"atoms": "Si2–Si1", "group": "SiH₃", "length_ang": 2.34, "bond_order": 0.98, "charge": 0.39, "angle_from_the_leaving_atom": 101}, {"atoms": "Si2–Si3", "group": "SiH₃", "length_ang": 2.335, "bond_order": 0.98, "charge": 0.4, "angle_from_the_leaving_atom": 103}, {"atoms": "Si2–O5", "group": "O(N)", "length_ang": 2.37, "bond_order": 0.14, "charge": -0.64, "hydrogen_bonds_accepted": 2, "angle_from_the_leaving_atom": 178}, {"atoms": "Si2–H13", "group": "H", "length_ang": 1.49, "bond_order": 0.93, "charge": -0.12, "angle_from_the_leaving_atom": 100}]}, {"point": "intermediate 1", "what": "an adduct", "molecules": "Si₄H₁₂NO⁻ + 3 H₂O", "free_energy_at_25_C_kJ_per_mol": {"ωB97M-V": 16.9, "PBE0-D3(BJ)": 21.6, "r²SCAN-D4": 19.7, "LC-ωPBE-D3(BJ)": 28.5, "CCSD(T)": 24.6, "ωB97M-V in C-PCM": 16.8}, "energy_without_thermal_terms_by_ωB97M-V_kJ_per_mol": -50.5, "centre": "Si2", "centre's_charge": 0.32, "centre's_neighbours": [{"atoms": "Si2–Si4", "group": "SiH₃, which leaves", "length_ang": 2.496, "bond_order": 0.77, "charge": 0.17}, {"atoms": "Si2–Si1", "group": "SiH₃", "length_ang": 2.347, "bond_order": 0.96, "charge": 0.33, "angle_from_the_leaving_atom": 90}, {"atoms": "Si2–Si3", "group": "SiH₃", "length_ang": 2.35, "bond_order": 0.94, "charge": 0.33, "angle_from_the_leaving_atom": 90}, {"atoms": "Si2–O5", "group": "O(N)", "length_ang": 1.915, "bond_order": 0.35, "charge": -0.62, "hydrogen_bonds_accepted": 2, "angle_from_the_leaving_atom": 175}, {"atoms": "Si2–H13", "group": "H", "length_ang": 1.502, "bond_order": 0.88, "charge": -0.16, "angle_from_the_leaving_atom": 89}]}, {"point": "held point 1", "what": "No lower saddle was found for this part, in which Si2–Si4 breaks. In its place this is the structure relaxed with Si2–Si4 held apart, from which DFT falls to the bonded side when it's let go.", "force_left_on_that_bond_eV_per_ang": 0.13, "free_energy_at_25_C_kJ_per_mol": {"ωB97M-V": 60.5, "PBE0-D3(BJ)": 75.4, "r²SCAN-D4": 75.5, "LC-ωPBE-D3(BJ)": 83.5, "CCSD(T)": 72.5, "ωB97M-V in C-PCM": 55.4}, "energy_without_thermal_terms_by_ωB97M-V_kJ_per_mol": -2.0, "centre": "Si2", "centre's_charge": 0.64, "centre's_neighbours": [{"atoms": "Si2–Si4", "group": "SiH₃, which leaves", "length_ang": 4.216, "bond_order": 0, "charge": -0.29}, {"atoms": "Si2–Si1", "group": "SiH₃", "length_ang": 2.358, "bond_order": 0.96, "charge": 0.34, "angle_from_the_leaving_atom": 63}, {"atoms": "Si2–Si3", "group": "SiH₃", "length_ang": 2.352, "bond_order": 0.98, "charge": 0.39, "angle_from_the_leaving_atom": 70}, {"atoms": "Si2–O5", "group": "O(N)", "length_ang": 1.699, "bond_order": 0.69, "charge": -0.65, "hydrogen_bonds_accepted": 0, "angle_from_the_leaving_atom": 162}, {"atoms": "Si2–H13", "group": "H", "length_ang": 1.486, "bond_order": 0.92, "charge": -0.15, "angle_from_the_leaving_atom": 90}], "other_imaginary_modes_counted_as_real_per_cm": ["16i"]}, {"point": "intermediate 2", "what": "an intermediate with the bond broken and a new group on the centre", "molecules": "Si₃H₉NO + SiH₃⁻ + 3 H₂O", "free_energy_at_25_C_kJ_per_mol": {"ωB97M-V": 52.9, "PBE0-D3(BJ)": 66.9, "r²SCAN-D4": 69.9, "LC-ωPBE-D3(BJ)": 74.7, "CCSD(T)": 67.2, "ωB97M-V in C-PCM": 48.8}, "energy_without_thermal_terms_by_ωB97M-V_kJ_per_mol": -10.4, "centre": "Si2", "centre's_charge": 0.62, "centre's_neighbours": [{"atoms": "Si2–Si4", "group": "SiH₃, which leaves", "length_ang": 3.589, "bond_order": 0.04, "charge": -0.26}, {"atoms": "Si2–Si1", "group": "SiH₃", "length_ang": 2.352, "bond_order": 0.96, "charge": 0.34, "angle_from_the_leaving_atom": 79}, {"atoms": "Si2–Si3", "group": "SiH₃", "length_ang": 2.348, "bond_order": 0.97, "charge": 0.39, "angle_from_the_leaving_atom": 87}, {"atoms": "Si2–O5", "group": "O(N)", "length_ang": 1.709, "bond_order": 0.66, "charge": -0.65, "hydrogen_bonds_accepted": 0, "angle_from_the_leaving_atom": 163}, {"atoms": "Si2–H13", "group": "H", "length_ang": 1.483, "bond_order": 0.91, "charge": -0.15, "angle_from_the_leaving_atom": 58}]}, {"point": "saddle 2", "what": "Between the two ends of its descents, Si2–O9 forms and H25 moves from O9 to Si4.", "unstable_mode_per_cm": "1090i", "that_mode_mostly_changes": ["O9–H25", "Si4–H25"], "free_energy_at_25_C_kJ_per_mol": {"ωB97M-V": 73.3, "PBE0-D3(BJ)": 88.3, "r²SCAN-D4": 78.1, "LC-ωPBE-D3(BJ)": 93.2, "CCSD(T)": 91.1, "ωB97M-V in C-PCM": 66.2}, "energy_without_thermal_terms_by_ωB97M-V_kJ_per_mol": 14.4, "centre": "Si2", "centre's_charge": 0.65, "centre's_neighbours": [{"atoms": "Si2–Si4", "group": "SiH₃, which leaves", "length_ang": 4.374, "bond_order": 0, "charge": -0.03}, {"atoms": "Si2–Si1", "group": "SiH₃", "length_ang": 2.346, "bond_order": 0.96, "charge": 0.34, "angle_from_the_leaving_atom": 122}, {"atoms": "Si2–Si3", "group": "SiH₃", "length_ang": 2.346, "bond_order": 0.96, "charge": 0.37, "angle_from_the_leaving_atom": 66}, {"atoms": "Si2–O5", "group": "O(N)", "length_ang": 1.753, "bond_order": 0.57, "charge": -0.68, "hydrogen_bonds_accepted": 0, "angle_from_the_leaving_atom": 136}, {"atoms": "Si2–O9", "group": "OH₂", "length_ang": 2.276, "bond_order": 0.22, "charge": -0.79, "hydrogen_bonds_accepted": 1, "angle_from_the_leaving_atom": 42}, {"atoms": "Si2–H13", "group": "H", "length_ang": 1.479, "bond_order": 0.91, "charge": -0.16, "angle_from_the_leaving_atom": 61}], "other_changing_bonds": [{"atoms": "Si4–H25", "length_ang": 1.858, "bond_order": 0.53}, {"atoms": "O9–H25", "length_ang": 1.222, "bond_order": 0.41}]}, {"point": "the products' complex", "molecules": "Si₃H₁₀NO₂⁻ + SiH₄ + 2 H₂O", "free_energy_at_25_C_kJ_per_mol": {"ωB97M-V": -49.6, "PBE0-D3(BJ)": -20.0, "r²SCAN-D4": -33.3, "LC-ωPBE-D3(BJ)": -28.9, "CCSD(T)": -35.8, "ωB97M-V in C-PCM": -47.3}, "energy_without_thermal_terms_by_ωB97M-V_kJ_per_mol": -113.0, "centre": "Si2", "centre's_charge": 0.76, "centre's_neighbours": [{"atoms": "Si2–Si4", "group": "SiH₄, which leaves", "length_ang": 4.479, "bond_order": 0, "charge": 0.57}, {"atoms": "Si2–Si1", "group": "SiH₃", "length_ang": 2.365, "bond_order": 0.93, "charge": 0.29}, {"atoms": "Si2–Si3", "group": "SiH₃", "length_ang": 2.367, "bond_order": 0.91, "charge": 0.29}, {"atoms": "Si2–O5", "group": "O(N)", "length_ang": 1.886, "bond_order": 0.45, "charge": -0.64, "hydrogen_bonds_accepted": 1}, {"atoms": "Si2–O7", "group": "OH", "length_ang": 1.808, "bond_order": 0.52, "charge": -0.97, "hydrogen_bonds_accepted": 0}, {"atoms": "Si2–H13", "group": "H", "length_ang": 1.499, "bond_order": 0.87, "charge": -0.2}]}], "barrier": {"at_25_C_kJ_per_mol": {"ωB97M-V": 73.3, "PBE0-D3(BJ)": 88.3, "r²SCAN-D4": 78.1, "LC-ωPBE-D3(BJ)": 93.2, "CCSD(T)": 91.1, "ωB97M-V in C-PCM": 66.2}, "range_over_the_methods_kJ_per_mol": 27.0, "that_range_as_percent_of_ωB97M-V's_barrier": 37, "by_ωB97M-V_it_runs": "from the separate reactants to saddle 2", "its_parts_by_ωB97M-V_kJ_per_mol": {"energy_in_a_vacuum": -60.5, "the_continuum": 74.9, "zero_point_energy": 0.2, "thermal_enthalpy": -2.5, "minus_T_times_entropy": 61.2}, "the_same_rise_by_the_structures'_B3LYP-D4_kJ_per_mol": 93.6}, "rates": [{"celsius": 25, "barrier_by_ωB97M-V_kJ_per_mol": 73.3, "log10_of_the_rate_per_second_with_1_mol_per_L_of_etchant": {"ωB97M-V": 0.0, "PBE0-D3(BJ)": -2.7, "r²SCAN-D4": -0.9, "LC-ωPBE-D3(BJ)": -3.5, "CCSD(T)": -3.2, "ωB97M-V in C-PCM": 1.2}, "log10_of_the_dilute_rate_constant_from_the_separate_reactants_by_ωB97M-V_L_per_mol_s": 0.0}, {"celsius": 80, "barrier_by_ωB97M-V_kJ_per_mol": 84.0, "log10_of_the_rate_per_second_with_1_mol_per_L_of_etchant": {"ωB97M-V": 0.4, "PBE0-D3(BJ)": -1.8, "r²SCAN-D4": -0.3, "LC-ωPBE-D3(BJ)": -2.5, "CCSD(T)": -2.2, "ωB97M-V in C-PCM": 1.5}}], "another_path": {"mechanism": "associative: the centre takes a new group, and the bond breaks afterwards", "points": ["the reactants' complex", "saddle 1", "intermediate 1", {"point": "saddle 3", "what": "Between the two ends of its descents, Si2–Si4 breaks and H25 moves from O9 to Si4.", "unstable_mode_per_cm": "1480i", "that_mode_mostly_changes": ["O9–H25", "Si4–H25"], "free_energy_at_25_C_kJ_per_mol": {"ωB97M-V": 84.6, "PBE0-D3(BJ)": 94.4, "r²SCAN-D4": 86.1, "LC-ωPBE-D3(BJ)": 99.7, "CCSD(T)": 99.3, "ωB97M-V in C-PCM": 86.0}, "energy_without_thermal_terms_by_ωB97M-V_kJ_per_mol": 33.2, "centre": "Si2", "centre's_charge": 0.64, "centre's_neighbours": [{"atoms": "Si2–Si4", "group": "SiH₄, which leaves", "length_ang": 4.052, "bond_order": 0, "charge": 0.08}, {"atoms": "Si2–Si1", "group": "SiH₃", "length_ang": 2.352, "bond_order": 0.98, "charge": 0.39, "angle_from_the_leaving_atom": 71}, {"atoms": "Si2–Si3", "group": "SiH₃", "length_ang": 2.358, "bond_order": 0.96, "charge": 0.35, "angle_from_the_leaving_atom": 69}, {"atoms": "Si2–O5", "group": "O(N)", "length_ang": 1.697, "bond_order": 0.7, "charge": -0.65, "hydrogen_bonds_accepted": 0, "angle_from_the_leaving_atom": 170}, {"atoms": "Si2–H13", "group": "H", "length_ang": 1.485, "bond_order": 0.92, "charge": -0.15, "angle_from_the_leaving_atom": 82}], "other_changing_bonds": [{"atoms": "Si4–H25", "length_ang": 1.773, "bond_order": 0.65}, {"atoms": "O9–H25", "length_ang": 1.343, "bond_order": 0.32}]}, "the products' complex"], "barrier_at_25_C_kJ_per_mol": {"ωB97M-V": 84.6, "PBE0-D3(BJ)": 94.4, "r²SCAN-D4": 86.1, "LC-ωPBE-D3(BJ)": 99.7, "CCSD(T)": 99.3, "ωB97M-V in C-PCM": 86.0}}, "net_reaction": {"about": "That bond's reaction with the neutral reagent, between separate molecules in the continuum with no explicit water, each at 1 mol/L but for water, which is pure. Against eight measured equilibria, ωB97M-V's net reactions are 28 kJ/mol (109%) too favourable for the four in which HF replaces a borate's OH, and 6 (47%) off on average for the rest.", "smiles": "NO + [SiH3][SiH]([SiH3])[SiH3] >> NO[SiH]([SiH3])[SiH3] + [SiH4]", "free_energy_at_25_C_kJ_per_mol": {"ωB97M-V": -53.5, "PBE0-D3(BJ)": -30.6, "r²SCAN-D4": -45.4, "LC-ωPBE-D3(BJ)": -37.6, "CCSD(T)": -47.8, "ωB97M-V in C-PCM": -54.7}, "energy_without_thermal_terms_by_ωB97M-V_kJ_per_mol": -47.6}, "starts_in_the_search": 8571, "series": ["Si–SiH₃, with H or SiH₃ on the centre, in which what changes is the number of SiH₃ groups on the centre", "SiH–SiH₃, with SiH₃ or GeH₃ on the centre, in which what changes is the number of GeH₃ groups on the centre", "MH with three M′H₃ groups, one of which leaves, in which what changes is the elements M and M′", "SiH–SiH₃, with SiH₃ or OSiH₃ on the centre, in which what changes is the number of OSiH₃ groups on the centre", "SiH(SiH₃)₂–SiH₃ with each etchant"], "structures_ang": {"the separate cluster": ["Si -0.854 -2.035 -0.219", "Si -0.554 0.232 0.304", "Si -0.176 1.452 -1.663", "Si 1.281 0.477 1.745", "H 0.366 -2.557 -0.890", "H -1.093 -2.835 1.012", "H -2.010 -2.222 -1.136", "H -1.780 0.748 0.977", "H 1.048 0.942 -2.337", "H 0.017 2.896 -1.365", "H -1.322 1.314 -2.602", "H 1.491 1.907 2.096", "H 1.077 -0.292 3.001", "H 2.510 -0.028 1.078"], "the reactants' complex": ["Si 1.655 -1.826 1.397", "Si 2.023 0.367 0.651", "Si 0.676 1.874 1.821", "Si 1.775 0.568 -1.666", "O -0.836 0.162 -0.047", "N -1.618 1.098 -0.791", "O -2.386 -0.346 -2.974", "O -2.430 -0.560 1.867", "O -1.012 -2.144 -1.188", "H 2.019 -2.823 0.353", "H 0.245 -2.061 1.792", "H 2.509 -2.097 2.587", "H 3.460 0.648 0.976", "H 1.528 2.764 2.669", "H -0.254 1.194 2.758", "H -0.087 2.781 0.926", "H 1.240 -0.669 -2.289", "H 3.102 0.822 -2.302", "H 0.905 1.712 -2.041", "H -1.029 1.922 -0.954", "H -2.364 1.435 -0.171", "H -2.009 -1.176 -2.623", "H -2.159 0.292 -2.225", "H -1.763 -0.277 1.150", "H -2.124 -0.118 2.673", "H -0.157 -2.322 -1.605", "H -0.908 -1.221 -0.747"], "saddle 1": ["Si -1.340 -0.039 -2.064", "Si 0.861 0.311 -1.348", "Si 1.152 2.190 0.006", "Si 1.922 0.954 -3.387", "O -0.139 -0.368 0.691", "N 0.782 -1.006 1.567", "O -1.720 1.038 2.248", "O -0.665 -2.367 3.435", "O -2.078 -2.209 0.868", "H -1.619 -1.492 -2.236", "H -2.343 0.508 -1.112", "H -1.590 0.608 -3.384", "H 1.670 -0.892 -1.002", "H 1.743 1.840 1.327", "H 2.047 3.222 -0.598", "H -0.156 2.856 0.245", "H 1.353 2.223 -3.937", "H 3.391 1.202 -3.243", "H 1.792 -0.050 -4.490", "H 1.369 -1.624 0.992", "H 1.426 -0.286 1.917", "H -1.114 0.507 1.639", "H -2.381 0.397 2.547", "H -1.023 -1.702 4.042", "H -0.081 -1.844 2.792", "H -1.874 -2.475 1.784", "H -1.387 -1.503 0.703"], "intermediate 1": ["Si -1.508 -1.287 -1.677", "Si 0.426 -1.084 -0.363", "Si 0.166 -1.444 1.945", "Si 0.887 -3.515 -0.687", "O 0.219 0.796 -0.064", "N 0.507 1.659 -1.162", "O 1.345 2.298 1.947", "O -2.162 1.671 0.886", "O 0.583 4.207 -0.107", "H -2.159 0.001 -2.064", "H -1.260 -2.035 -2.944", "H -2.523 -2.070 -0.916", "H 1.725 -0.777 -1.051", "H 1.476 -1.825 2.551", "H -0.742 -2.611 2.140", "H -0.374 -0.327 2.772", "H -0.256 -4.477 -0.518", "H 1.953 -4.092 0.206", "H 1.397 -3.813 -2.070", "H -0.192 1.476 -1.893", "H 1.408 1.355 -1.556", "H 0.974 1.644 1.307", "H 1.188 3.141 1.479", "H -1.980 1.994 1.781", "H -1.284 1.340 0.561", "H 0.523 3.311 -0.556", "H -0.337 4.466 0.053"], "held point 1": ["Si -0.557 1.647 -0.619", "Si 0.059 -0.567 -1.147", "Si -1.751 -2.014 -1.552", "Si -2.894 -0.049 1.817", "O 0.866 -0.580 -2.641", "N 2.083 0.194 -2.644", "O 3.110 1.676 -0.397", "O 0.245 -0.826 2.694", "O 2.538 0.553 2.099", "H 0.029 2.544 -1.657", "H -2.031 1.823 -0.678", "H -0.062 2.097 0.704", "H 0.978 -1.130 -0.124", "H -2.106 -2.796 -0.342", "H -2.944 -1.257 -2.010", "H -1.375 -2.971 -2.631", "H -3.796 -0.227 0.601", "H -3.773 -0.812 2.809", "H -3.360 1.356 2.195", "H 1.962 0.871 -3.404", "H 2.804 -0.460 -2.964", "H 2.731 1.122 -1.119", "H 2.862 1.228 0.442", "H -0.654 -0.572 2.320", "H 0.110 -0.839 3.654", "H 3.233 -0.088 2.311", "H 1.691 0.075 2.283"], "intermediate 2": ["Si -0.723 1.495 -0.625", "Si -0.630 -0.845 -0.845", "Si -2.700 -1.813 -1.386", "Si -1.851 -0.538 2.515", "O 0.328 -1.212 -2.212", "N 1.689 -0.766 -2.053", "O 2.783 0.473 0.289", "O 3.006 3.149 -0.205", "O 1.447 0.128 2.709", "H -2.132 1.958 -0.747", "H -0.181 1.989 0.665", "H 0.052 2.137 -1.724", "H 0.037 -1.504 0.305", "H -3.790 -0.809 -1.280", "H -2.689 -2.328 -2.785", "H -3.014 -2.952 -0.485", "H -2.369 -1.975 2.569", "H -3.160 0.130 2.942", "H -2.096 -0.363 1.001", "H 1.852 -0.121 -2.833", "H 2.261 -1.593 -2.250", "H 2.341 0.008 -0.464", "H 2.245 0.290 1.094", "H 2.121 3.533 -0.117", "H 2.880 2.184 -0.020", "H 1.831 -0.611 3.206", "H 0.461 -0.046 2.734"], "saddle 2": ["Si 2.382 -0.575 -0.642", "Si 0.526 -0.169 0.734", "Si 0.581 1.857 1.915", "Si -2.653 2.609 -0.409", "O 0.867 -1.218 2.097", "N 0.795 -2.598 1.697", "O -0.847 -1.121 -2.551", "O -0.118 -3.403 -0.954", "O -0.071 1.069 -1.080", "H 3.368 -1.489 0.006", "H 2.049 -1.156 -1.969", "H 3.093 0.711 -0.897", "H -0.798 -0.714 0.365", "H -0.783 2.291 2.321", "H 1.174 2.946 1.093", "H 1.393 1.746 3.161", "H -3.693 2.850 -1.485", "H -3.510 1.980 0.669", "H -2.496 4.011 0.142", "H 1.718 -2.994 1.904", "H 0.149 -3.040 2.359", "H -0.565 -0.293 -2.085", "H -1.812 -1.054 -2.604", "H -0.378 -2.604 -1.460", "H -1.095 1.695 -0.846", "H 0.548 1.740 -1.411", "H 0.177 -3.077 -0.069"], "the products' complex": ["Si 0.160 2.405 2.437", "Si 0.122 1.633 0.202", "Si -1.986 1.614 -0.876", "Si 1.132 -1.648 -2.676", "O -0.263 -0.142 0.713", "N 0.805 -0.857 1.318", "O 0.532 3.255 -0.482", "O 0.378 -3.566 1.076", "O -1.663 -2.171 -0.412", "H -0.904 3.437 2.631", "H -0.076 1.370 3.490", "H 1.439 3.087 2.802", "H 1.413 1.121 -0.360", "H -1.849 1.355 -2.341", "H -2.630 2.959 -0.768", "H -2.988 0.631 -0.371", "H 2.201 -1.393 -3.676", "H 0.442 -2.914 -3.024", "H 1.748 -1.770 -1.335", "H 0.579 -2.587 1.199", "H 0.931 -0.486 2.268", "H -0.132 3.942 -0.324", "H 1.664 -0.611 0.806", "H 1.093 -3.897 0.512", "H -1.215 -1.358 -0.061", "H 0.168 -0.526 -2.700", "H -1.102 -2.883 -0.049"], "saddle 3": ["Si -0.732 2.648 1.358", "Si -1.012 0.721 0.037", "Si 0.406 0.581 -1.841", "Si 2.879 1.032 1.122", "O -2.610 0.880 -0.511", "N -3.073 -0.276 -1.242", "O -1.708 -2.833 -1.399", "O 0.857 -2.927 -0.306", "O 1.532 -1.668 1.891", "H -2.046 3.026 1.948", "H 0.221 2.391 2.466", "H -0.238 3.789 0.547", "H -0.934 -0.506 0.868", "H 1.667 -0.146 -1.562", "H 0.738 1.951 -2.316", "H -0.307 -0.119 -2.943", "H 4.120 0.879 0.273", "H 2.077 2.023 0.312", "H 3.370 1.894 2.261", "H -3.984 -0.491 -0.826", "H -3.272 0.070 -2.187", "H -0.820 -2.796 -0.974", "H -2.095 -1.932 -1.306", "H 1.102 -2.443 0.555", "H 2.082 -0.488 1.564", "H 0.719 -1.400 2.347", "H 1.062 -3.858 -0.138"]}, "run_times": ["search by a learned potential (OrbMol-v2) plus a model of solvation (27 atoms): 628 s on 32 vCPUs (Intel Xeon).", "convergence of saddles, with the descents to their ends, by B3LYP-D4 in C-PCM water, in PySCF, 4 runs (27 atoms): 647 to 919 s each on 8 vCPUs (AMD EPYC, Intel Xeon).", "relaxation of the lowest candidates by B3LYP-D4 in C-PCM water, in PySCF, 4 runs (27 atoms): 356 to 686 s each on 8 vCPUs (AMD EPYC, Intel Xeon).", "vibrations by B3LYP-D4 in C-PCM water, in PySCF, 10 runs (14 to 27 atoms): 98 to 847 s each on 16 vCPUs (AMD EPYC, Intel Xeon).", "search by a learned potential (OrbMol-v2) plus a model of solvation, 3 runs (13 to 14 atoms): 27 to 217 s each on 16 vCPUs (AMD EPYC).", "relaxation of the lowest candidates by B3LYP-D4 in C-PCM water, in PySCF, 5 runs (5 to 14 atoms): 15 to 147 s each on 4 vCPUs (AMD EPYC).", "vibrations by B3LYP-D4 in C-PCM water, in PySCF, 3 runs (5 to 13 atoms): 13 to 181 s each on 4 vCPUs (AMD EPYC).", "search by a learned potential (OrbMol-v2) plus a model of solvation, 2 runs (5 atoms): 16 to 72 s each on 4 vCPUs (AMD EPYC).", "def2-TZVPD single points in PySCF, in four functionals in SMD water, and in ωB97M-V also in C-PCM and a vacuum, 13 runs (5 to 27 atoms): 28 to 789 s each on 4 vCPUs (AMD EPYC)."]}